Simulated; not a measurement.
{"formula": "AgHgAsS3", "space_group": "Cc", "property": "surface energy and band edges", "of": {"face": "(0 0 1)", "terminations": ["Ag, with S at 1.88 Å beneath it as cut", "Hg, with As at 0.11 Å beneath it as cut"]}, "method": {"name": "r²SCAN on a slab", "program": "dft"}, "notes": ["The cut breaks 7.9 Ag–S (2.52 to 2.95 Å) and 2.6 Hg–S (2.49 Å) bonds per nm², for the two new faces together.", "The slab's two sides differ, so its energy and stress are their means, and any pair of numbers is in the order of the terminations.", "The slab is bare and stoichiometric. A learned potential (PET-OMat) chose its cut.", "The values leave out spin–orbit coupling.", "The remaining notes are on the crystal's structure and ground state.", "r²SCAN puts Cu's and Ag's filled d levels too high, so such a compound's gap is typically 0.6 to 1.1 eV too narrow, and can close."], "caution": "Some of these results are doubtful; see the notes after them.", "values": {"mean_surface_energy_J_per_m2": null, "ionisation_energy_eV": null, "electron_affinity_eV": null}, "structure": {"cell": {"a": 6.701, "b": 11.339, "c": 7.848, "beta": 114.13}, "sites": [["Ag", "4a", 0, 0.0195, 0], ["Hg", "4a", 0.0231, 0.3189, 0.5332], ["As", "4a", 0.0278, 0.3528, 0.0485], ["S", "4a", 0.3953, 0.375, 0.1936], ["S", "4a", 0.4268, 0.0093, 0.1742], ["S", "4a", 0.469, 0.2855, 0.7377]], "relaxed_in": "r²SCAN", "starting_structure": "a measured one from the Crystallography Open Database", "slab": {"atoms": 36, "thickness_A": 21.5, "surface_cell": {"a": 6.59, "b": 6.59, "gamma": 118.8}}}, "ground_state": {"method": "r²SCAN", "program": "dft", "energy_above_hull_meV_per_atom": 4, "magnetic_order": "none"}, "notes_on_the_results": {"notes": ["As cut, the slab has an electric field inside, from a polar cut or from charge that passes between its sides, and it wasn't relaxed. Another termination of this face needn't have one. Such a field tilts a slab's levels, and makes its energy depend on its thickness. So its figures are unreliable, and none is given as a value."], "on_the_method": {"known_error": "None applies, since it gives no value."}}, "run_times": {"this_property": ["The learned potential PET-OMat, first guess at the structure, which DFT may not use (12 atoms): 13 s on 4 vCPUs (AMD EPYC).", "The learned potential PET-OMat, screening and relaxations of candidate slabs, 5 runs (at most 128 atoms): from 80 s (1 face) to 5.0 min (15 faces) on 16 vCPUs, summing to 11 min.", "r²SCAN relaxation in a fixed cell, 7 runs (cell with vacuum): from 24 s (24 atoms, 9 k-points, 9 steps) to 4.4 min (60 atoms, 24 k-points, 6 steps) on 16 vCPUs, summing to 11 min.", "r²SCAN single point, 9 runs: from 23 s (12 atoms, 48 k-points) to 53 s (12 atoms, 150 k-points) on 4 vCPUs (Intel Xeon), summing to 5.2 min.", "r²SCAN single point, 27 runs: from 19 s (36 atoms, 8 k-points, cell with vacuum) to 9.0 min (72 atoms, 45 k-points, cell with vacuum) on 16 vCPUs, summing to 60 min.", "r²SCAN single point with band energies, 3 runs (cell with vacuum): from 64 s (36 atoms, 9 k-points, bands at 20 k-points) to 7.2 min (60 atoms, 45 k-points, bands at 17 k-points) on 16 vCPUs (Intel Xeon), summing to 13 min.", "r²SCAN single point with band energies (12 atoms, 36 k-points, bands at 1 k-point): 19 s on 4 vCPUs (Intel Xeon).", "HSE06 single point with band energies (12 atoms, 36 k-points, bands at 3 k-points): 17 s on 16 vCPUs (AMD EPYC).", "HSE06 single point, 2 runs (cell with vacuum): 46 s (24 atoms, 4 k-points) and 6.2 min (36 atoms, 8 k-points) on 16 vCPUs (Intel Xeon).", "Together these used 28 vCPU-hours.", "These runs were for 8 cuts of its faces together."]}}